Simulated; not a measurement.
{"formula": "Tl3Ce2MnSe6", "space_group": "C2/m", "property": "altermagnetism and spin splitting", "method": {"name": "r²SCAN+rVV10", "program": "dft", "known_error": "Its classing of a given order agreed with a second analysis for all 137 antiferromagnets in our tests, so it is as sure as the calculated order and structure."}, "notes": ["These values belong to the calculated collinear order, which may well not be the real one, and another order would have others.", "The values leave out spin–orbit coupling.", "The remaining notes are on the crystal's structure and ground state.", "r²SCAN leaves the 4f electron of trivalent Ce at the Fermi level, which can make an insulator a metal. A partly filled 4f shell has several states in r²SCAN, and a calculation can end in one that is up to 0.1 eV per atom above the lowest.", "Without a U, r²SCAN+rVV10 can turn an insulating sulfide or selenide with moments into a metal, as r²SCAN did GaV₄S₈ in our tests, though most such metals had no gap in HSE06 either.", "r²SCAN+rVV10 can give a metal moments that are too large, or that the real one lacks, and can choose the wrong order."], "caution": "The crystal's structure or ground state is in some doubt; see the notes after the results.", "values": {"is_altermagnet": false, "largest_spin_moment_within_a_sphere_μB": 4.45}, "structure": {"cell": {"a": 7.179, "b": 12.415, "c": 8.03, "beta": 107.39}, "sites": [["Tl", "2a", 0, 0, 0], ["Tl", "4g", 0, 0.3298, 0], ["Ce", "4h", 0, 0.1661, 0.5], ["Mn", "2d", 0, 0.5, 0.5], ["Se", "4i", 0.2477, 0, 0.7083], ["Se", "8j", 0.2277, 0.3402, 0.7035]], "relaxed_in": "r²SCAN+rVV10", "starting_structure": "a calculated one from the Alexandria database"}, "ground_state": {"method": "r²SCAN+rVV10", "program": "dft", "energy_above_hull_meV_per_atom": 25, "magnetic_order": "antiferromagnetic", "kind_of_order_is_decided_in_this_method": false}, "notes_on_the_results": {"notes": ["In the calculated order, Mn spins are opposed in 2/3 of the Mn–Mn pairs at 7.17 Å and in all at 8.03 Å. In the calculated order, Ce spins are parallel out to 4.12 Å, and opposed in all of the Ce–Ce pairs at 4.15 Å. The real crystal's pattern can be another.", "It isn't an altermagnet, since a translation takes one spin's atoms to the other's, which makes the two spins' bands the same at every k-point. None of the orders that were searched is one.", "The remaining notes are on the crystal's structure and ground state.", "The magnetic order is undecided, since the lowest states are too close to rank with confidence.", "The ground state's Fermi level lies less than 0.1 eV below a gap of about 0.6 eV, with 2 holes between them for every 24 atoms."]}}